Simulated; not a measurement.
{"formula": "K2Li14Zr3O14", "space_group": "Immm", "property": "relaxed structure and formation energy", "method": {"name": "r²SCAN", "program": "dft", "known_error": "On oxides and halides in our tests, it missed measured formation enthalpies by 0.07 eV per atom and volumes by 1% on average. Its competing phases and elements may have used one too. Put on one zero, their energies agreed within 0.13 meV per atom in nine of ten, but about one magnetic run in fifty ended in another state."}, "notes": ["A learned potential took the relaxation's first steps, and DFT finished it. No distortion of lower symmetry was looked for, except any that an order of spins or orbitals brings, so the crystal may be unstable against one.", "The hull is built from a list of measured and predicted phases of these elements, in the same method. Most of those were relaxed by a learned potential and then loosely by DFT, which in a few left the potential's cell as it was.", "In our tests the cohesive energies of 22 transition metals missed by 0.4 eV per atom on average, and a compound carries its elements' errors in proportion.", "A label such as Li1 counts that element's sites, in the structure's order.", "The formation energy is relative to bcc K, bcc Li, ω-Zr (lower in r²SCAN than its usual form) and O₂ molecules.", "Our list of phases has no other structure of this formula, so none was compared.", "The gap in r²SCAN is typically 20 to 30% too narrow, by our tests."], "structure": {"cell": {"a": 7.25, "b": 7.773, "c": 12.468}, "sites": [["K", "4e", 0.2623, 0, 0], ["Li", "4g", 0, 0.3458, 0], ["Li", "8l", 0, 0.3581, 0.2706], ["Li", "16o", 0.2274, 0.3411, 0.1354], ["Zr", "2c", 0.5, 0.5, 0], ["Zr", "4i", 0, 0, 0.2277], ["O", "4f", 0.2121, 0.5, 0], ["O", "8l", 0, 0.1799, 0.3721], ["O", "8l", 0, 0.2093, 0.129], ["O", "8m", 0.2863, 0, 0.2453]], "relaxed_in": "r²SCAN", "before_relaxation": {"source": "a measured one from the Crystallography Open Database", "space_group": "Immm", "cell": {"a": 7.243, "b": 7.764, "c": 12.446}, "sites": [["K", "4e", 0.2622, 0, 0], ["Li", "4g", 0, 0.3448, 0], ["Li", "8l", 0, 0.3683, 0.2737], ["Li", "16o", 0.2265, 0.3426, 0.136], ["Zr", "2c", 0.5, 0.5, 0], ["Zr", "4i", 0, 0, 0.2281], ["O", "4f", 0.2133, 0.5, 0], ["O", "8l", 0, 0.1778, 0.3762], ["O", "8l", 0, 0.2104, 0.1303], ["O", "8m", 0.2849, 0, 0.2415]]}}, "values": {"formation_energy_eV_per_atom": -2.492, "energy_above_hull_meV_per_atom": 0, "cohesive_energy_eV_per_atom": 4.94, "band_gap_eV": 5.2, "gap_is_direct": false, "least_direct_gap_eV": 5.26, "density_g_per_cm3": 3.18, "volume_Å3_per_atom": 10.65, "magnetic_order": "none", "dimensions_of_bonding": 3, "is_polar": false, "nearest_neighbours_Å": {"Li–O": 1.88, "Zr–O": 2.04, "K–O": 2.97}, "neighbours": {"K": "10 O (4 at 2.97, 2 at 3.06 and 4 at 3.42 Å), 6 Li (4 at 3.15 and 2 at 3.29 Å) and 2 Zr at 3.42 Å [2 more O at 3.90 Å]", "Li1 and Li2": "4 O at 1.88 to 2.11 Å [LiO₄ tetrahedron, uneven bonds, angles 99 to 120°]", "Li3": "4 O (2 at 1.94, 1 at 1.99 and 1 at 2.10 Å) [LiO₄, with angles of 94 to 143°]", "Zr1": "6 O (2 at 2.09 and 4 at 2.12 Å) [ZrO₆ octahedron, angles 82 to 98°]", "Zr2": "6 O (2 at 2.04, 2 at 2.09 and 2 at 2.28 Å) [ZrO₆ octahedron, uneven bonds, angles 76 to 106°]", "O1": "6 Li (2 at 1.95 and 4 at 2.10 Å) and 1 Zr at 2.09 Å", "O2": "3 Li (1 at 1.88 and 2 at 1.99 Å), 2 Zr at 2.12 and 2.28 Å and 2 K at 3.42 Å", "O3": "4 Li (1 at 1.93, 2 at 1.94 and 1 at 2.11 Å), 1 Zr at 2.04 Å and 2 K at 2.97 Å", "O4": "4 Li (2 at 1.91 and 2 at 1.94 Å), 1 Zr at 2.09 Å and 1 K at 3.06 Å"}, "shortest_distances_of_other_pairs_Å": {"Li–Li": 2.21, "Li–Zr": 2.83, "Zr–Zr": 3.4, "K–K": 3.45}, "lowest_mixture_of_other_formulas": [{"formula": "Li8ZrO6", "space_group": "R-3", "share_of_atoms": 0.545, "formation_energy_eV_per_atom": -2.382, "structure_is_from": "the Materials Project"}, {"formula": "K2Li2ZrO4", "space_group": "C2/m", "share_of_atoms": 0.273, "formation_energy_eV_per_atom": -2.46, "structure_is_from": "Alexandria"}, {"formula": "Li6Zr2O7", "space_group": "C2/c", "share_of_atoms": 0.182, "formation_energy_eV_per_atom": -2.779, "structure_is_from": "the Materials Project"}], "energy_above_that_mixture_meV_per_atom": -16}, "measured": ["Measured at an unlisted temperature: a = 7.243 Å, b = 7.764 Å and c = 12.446 Å (Voigt et al., Zeitschrift für anorganische und allgemeine Chemie 574, 65, 1989; COD 1540825). The relaxed volume is 0.4% larger. In the measured cell, the relaxed fractional coordinates put every atom within 0.09 Å of its measured place. One Li atom's nearest Li in the measured crystal lies at 2.05 Å, and in the relaxed one those two lie 2.21 Å apart. Either the calculation or the measurement may be at fault, since published coordinates are often much less sure than the cell.", "Measured: volume 10.60 Å³/atom (diffraction)."], "notes_on_the_results": {"notes": ["Through its 4 O, Li1 shares edges with 5 Li, and corners with 6 Li (Li–O–Li 113 to 114°) and 4 Zr. Through its 4 O, Li2 shares edges with 3 Li and 1 Zr, and corners with 5 Li (Li–O–Li 92 to 119°) and 3 Zr. Through its 4 O, Li3 shares edges with 3 Li and 2 Zr, and corners with 7 Li (Li–O–Li 92 to 174°) and 1 Zr. Through its 6 O, Zr1 shares edges with 8 Li and 2 Zr, and corners with 8 Li. Through its 6 O, Zr2 shares edges with 6 Li and 1 Zr, and corners with 10 Li. That count leaves out K.", "The relaxed crystal is itself among the listed phases, one from the Materials Project, and the Materials Project or the COD lists a sample in its space group.", "No moments survive from a start with parallel spins.", "The band gap is indirect, from the zone-boundary point k = (0, 0, 1) to Γ. The least direct gap lies at Γ. Here k is in the reciprocal axes of the conventional cell."]}, "run_times": {"relaxation_and_ground_state": ["The learned potential PET-MAD, first guess at the structure, which DFT may not use (33 atoms): 10 s on 4 vCPUs (AMD EPYC).", "r²SCAN single point (33 atoms, 32 k-points, spin-polarised): 31 s on 4 vCPUs (AMD EPYC).", "r²SCAN single point (33 atoms, 5×5×5 k-mesh): 13 s on 16 vCPUs (AMD EPYC).", "r²SCAN relaxation (33 atoms, 32 k-points, 5 steps): 12 s on 16 vCPUs (AMD EPYC).", "r²SCAN single point with band energies, 2 runs (33 atoms, 32 k-points): 11 s (bands at 23 k-points) and 14 s (bands at 46 k-points) on 16 vCPUs (AMD EPYC).", "Together these used 16 vCPU-minutes."]}}